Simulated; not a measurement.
{"formula": "K4MgPu3O12", "space_group": "Im-3m", "property": "orbital make-up of the electronic states", "method": {"name": "r²SCAN+U (U = 1 eV on Pu), with Löwdin's projections of the states", "program": "dft", "known_error": "We haven't tested it with a U on an f shell, and without a U another choice of orbitals often changes a share by 10 to 60% of itself, and typically moves a centre by 0.1 eV, or by 0.3 for an early metal's d and 0.7 for a metal's p."}, "notes": ["The DFT code projects the states on free atoms' orbitals, made orthogonal by Löwdin's method, and our own script averages over energy, so counts and shares are approximate.", "A shell's centre is the mean energy of the middle 80% of its filled states, over all its element's atoms, and its marks are the means around their 10% and 90% points. Its count includes its share of the bonds, so a formally empty shell has one too.", "What a shell has below the lowest energy that is counted, as in the 2s bands of N, O and F, is left out, so its count can be short.", "Energies are from the valence-band top, and states are counted down to −12 eV, or −17 for K 3p. A shell may have gaps between its marks, so its centre is a mean and needn't be a level. Weight in a distant band can pull a mark far out, and the centre too.", "The U lowers the filled states of the shell that it acts on and raises the empty ones, so these figures depend on its size.", "In reality the 5f states of Pu are much changed by spin–orbit coupling and by correlation, which are left out, so their figures are only a rough guide.", "The shares of the highest filled and the lowest empty state are means over any states that are degenerate with them. Those within 0.3 eV can differ, since a flatter band nearby can outweigh that state.", "The rest of the states lies in shells that aren't named, such as most elements' outer s, or in no orbital, as between the atoms. Most metals' empty p shells aren't projected on, so their neighbours' counts and shares take in part of that weight.", "The d shell of Pu is wide enough to take in part of the neighbours' states, so its weight in the filled states can be too high.", "The remaining notes are on the crystal's structure and ground state.", "r²SCAN+U can choose the wrong magnetic order, or give one to a crystal that really has none."], "caution": "The crystal's structure or ground state is in some doubt; see the notes after the results.", "structure": {"cell": {"a": 8.382}, "sites": [["K", "8c", 0.25, 0.25, 0.25], ["Mg", "2a", 0, 0, 0], ["Pu", "6b", 0, 0.5, 0.5], ["O", "12d", 0.25, 0, 0.5], ["O", "12e", 0.2667, 0, 0]], "relaxed_in": "r²SCAN+U (U = 1 eV on Pu)", "starting_structure": "a calculated one from the Alexandria database"}, "values": {"filled_shells": {"K 3p": {"electrons_per_atom": 6.0, "centre_eV": -12.31, "lower_mark_eV": -12.4, "upper_mark_eV": -12.3}, "Pu 6d": {"electrons_per_atom": 1.6, "centre_eV": -3.76, "lower_mark_eV": -4.6, "upper_mark_eV": -2.5}, "Pu 5f": {"electrons_per_atom": 4.7, "centre_eV": -2.22, "lower_mark_eV": -3.6, "upper_mark_eV": -0.7}, "O 2p": {"electrons_per_atom": 4.6, "centre_eV": -2.77, "lower_mark_eV": -4.3, "upper_mark_eV": -1.2}}, "shares_within_0.3_eV_of_the_valence_band_top_percent": {"Pu 5f": 53, "O 2p": 44, "the rest": 3}, "shares_within_0.3_eV_of_the_conduction_band_bottom_percent": {"Pu 5f": 77, "O 2p": 18, "Pu 6d": 1, "the rest": 4}, "shares_of_the_highest_filled_state_percent": {"O 2p": 50, "Pu 5f": 48, "the rest": 2}, "shares_of_the_lowest_empty_state_percent": {"Pu 5f": 79, "O 2p": 16, "the rest": 5}, "other_spins_edge_below_the_valence_band_top_eV": 1.02, "other_spins_edge_above_the_conduction_band_bottom_eV": 1.11, "top_and_bottom_have_opposite_spins": false}, "ground_state": {"method": "r²SCAN+U", "program": "dft", "energy_above_hull_meV_per_atom": 54, "magnetic_order": "ferromagnetic"}, "notes_on_the_results": {"notes": ["The highest energy at which K 3p holds most of the states is −12.21 eV, and the next band begins 6.70 eV above that.", "The remaining notes are on the crystal's structure and ground state.", "The ground state's moments on plutonium are the spins alone, without the orbital moments that spin–orbit coupling brings. The real moments on plutonium, and their order, may be quite different, or they may vanish.", "The gap depends on the magnetic order: on the k-points of the final runs in r²SCAN+U, an order with opposed spins at +4.1 meV per Pu has a gap about 0.3 eV wider than the given order's.", "An order of the f orbitals shifts atoms by up to 0.02 Å, which is averaged out in the structure that is given.", "The electrons with a U may settle in several states, and this is the lowest that a search found in this cell."]}, "run_times": {"this_property": ["r²SCAN+U single point with density of states (20 atoms, 5×5×5 k-mesh, 10×10×10 k-mesh for the density of states, spin-polarised): 1.9 min on 16 vCPUs (Intel Xeon)."]}}